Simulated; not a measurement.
{"formula": "C10H14Br2ClN", "space_group": "P-1", "property": "effective masses", "method": {"name": "r²SCAN+rVV10 without spin–orbit coupling or phonons, as the bare bands' conductivity masses, averaged over each edge's carriers at 300 K", "program": "The DFT code and BoltzTraP2 26.3.1"}, "notes": ["A carrier's mass is the harmonic mean over directions.", "The distance to the next band is the least at one k-point, among the states within 0.1 eV of the edge.", "Values are capped at 50 mₑ. A heavier mass is only rough, and the interpolation's noise can make it far too light.", "Coordinates of k are in the reciprocal axes of the conventional cell.", "The remaining notes are on the crystal's structure and ground state.", "In a crystal of molecules, the gap in r²SCAN+rVV10 was typically 35 to 45% narrower than by G₀W₀ in our tests."], "caution": "The crystal's structure or ground state is in some doubt; see the notes after the results.", "structure": {"cell": {"a": 5.09, "b": 8.833, "c": 13.283, "alpha": 83.34, "beta": 84.27, "gamma": 86.41}, "sites": [["C", "2i", 0.0436, 0.0392, 0.3288], ["C", "2i", -0.057, 0.2959, 0.9145], ["C", "2i", 0.0346, 0.1778, 0.3686], ["C", "2i", 0.0865, 0.8601, 0.12], ["C", "2i", 0.1312, 0.2874, 0.9973], ["C", "2i", 0.2505, 0.8542, 0.2109], ["C", "2i", 0.2394, 1.0057, 0.2523], ["C", "2i", 0.2158, 0.288, 0.3324], ["C", "2i", 0.4126, 0.1178, 0.2121], ["C", "2i", 0.3971, 0.2575, 0.2508], ["H", "2i", 0.057, 0.2146, 0.065], ["H", "2i", 0.1717, 0.7693, 0.271], ["H", "2i", 0.2317, 0.3981, 0.4606], ["H", "2i", 0.0145, 0.3725, 0.8478], ["H", "2i", 0.0986, 0.0449, 0.6412], ["H", "2i", 0.1732, 0.9374, 0.0563], ["H", "2i", 0.1108, 0.0896, 0.8585], ["H", "2i", 0.0458, 0.4977, 0.3743], ["H", "2i", 0.2508, 0.6554, 0.0584], ["H", "2i", 0.3261, 0.2392, -0.0288], ["H", "2i", 0.159, 0.3992, 1.0211], ["H", "2i", 0.4558, 0.8175, 0.1896], ["H", "2i", 0.3814, 0.4892, 0.3564], ["H", "2i", 0.5596, 0.0976, 0.1496], ["N", "2i", 0.2182, 0.4259, 0.3817], ["Br", "2i", 0.2348, 0.7809, 0.5278], ["Br", "2i", 0.3749, 0.5908, 0.8117], ["Cl", "2i", 0.2837, 0.3524, 0.6159]], "relaxed_in": "r²SCAN+rVV10", "starting_structure": "a measured one from the Crystallography Open Database"}, "values": {"electron_mass_mₑ": 4.5, "electron_masses_by_direction_mₑ": {"along a": 1.7, "normal to the ac plane": 21, "at 5° from c": "over 50"}, "electron_density_of_states_mass_mₑ": 4.8, "effective_density_of_conduction_states_at_300_K_per_cm3": 2.7e+20, "conduction_bottom_at": "Γ", "distance_to_the_next_conduction_band_eV": 0.01, "hole_mass_mₑ": 4.0, "hole_masses_by_direction_mₑ": {"along a": 1.5, "at 7° from the normal to the ac plane": 20, "at 9° from c": 48}, "hole_density_of_states_mass_mₑ": 6.6, "effective_density_of_valence_states_at_300_K_per_cm3": 4.3e+20, "valence_top_at": "near k = (0.34, 0.51, 0.02)", "distance_to_the_next_valence_band_eV": 0.03}, "ground_state": {"method": "r²SCAN+rVV10", "program": "dft", "energy_above_hull_meV_per_atom": 129, "magnetic_order": "none"}, "notes_on_the_results": {"notes": ["Electrons, whose edge lies at Γ: 1.66 mₑ along a, 21.2 normal to the ac plane and 66 at 5° from c, with a harmonic mean of 4.52. Their density-of-states mass, with all bands and valleys, is 4.84 mₑ. At the edge's own wavevector, the next band lies 0.23 eV higher. Among the states within 0.1 eV of the edge, that vertical distance falls to about 0.01 eV.", "The remaining notes are on the crystal's structure and ground state.", "The crystal's relaxation moved far from the starting structure.", "Its volume ends 9% smaller and its cell's c ends 11% shorter than in the measured structure from which it began. The calculation leaves out thermal and zero-point expansion."], "on_the_method": {"known_error": "We have no test on crystals of molecules or on bands as narrow as its electrons' and holes', whose masses depend strongly on the functional, and whose real carriers often hop as small polarons."}}, "run_times": {"this_property": ["r²SCAN+rVV10 single point with band energies, 6 runs (56 atoms, 20 k-points): from 8 s (bands at 1 k-point) to 67 s (bands at 320 k-points) on 16 vCPUs, summing to 3.6 min.", "BoltzTraP2, band interpolation and Boltzmann transport (56 atoms, 8 bands, 570 irreducible k-points): 5 s on 4 vCPUs (Intel Xeon).", "Together these used 57 vCPU-minutes."]}}